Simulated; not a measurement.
{"formula": "La3Ir2Pd2Ge4", "space_group": "Immm", "property": "orbital make-up of the electronic states", "method": {"name": "r²SCAN, with Löwdin's projections of the states", "program": "our DFT code", "known_error": "In our tests on 61 crystals, our DFT code and VASP agreed within 0.05 eV on a centre and 1 point on a share nine times in ten, but another choice of orbitals often changes a share by 10 to 60% of itself, and typically moves a centre by 0.1 eV, or by 0.3 for an early metal's d and 0.7 for a metal's p."}, "notes": ["Our DFT code projects the states on free atoms' orbitals, made orthogonal by Löwdin's method, and our own script averages over energy, so counts and shares are approximate.", "A shell's centre is the mean energy of the middle 80% of its filled states, over all its element's atoms, and its marks are the means around their 10% and 90% points. Its count includes its share of the bonds, so a formally empty shell has one too.", "Energies are from the Fermi level, and states are counted down to −12 eV, or −17 for La 5d, Ge 4s and Ge 4p. A shell may have gaps between its marks, so its centre is a mean and needn't be a level. Weight in a distant band can pull a mark far out, and the centre too.", "Densities of states are of both spins, and are converged to about 5%, except beside narrow peaks and in dips. Those at the Fermi level are averaged over about 0.1 eV, so beside a steep edge they take in its tail.", "The rest of the states lies in shells that aren't named, such as most elements' outer s, or in no orbital, as between the atoms. Most metals' empty p shells aren't projected on, so their neighbours' counts and shares take in part of that weight.", "The d shell of La is wide enough to take in part of the neighbours' states, so its weight in the filled states and at the Fermi level can be too high.", "The f shell of La is empty in the free atom, so its count is mixed in from other states, and its weight in the filled states and at the Fermi level depends much on the projection.", "These states are calculated without spin–orbit coupling, which would split Ir 5d."], "values": {"filled_shells": {"La 5d": {"electrons_per_atom": 2.0, "centre_eV": -2.63, "lower_mark_eV": -7.6, "upper_mark_eV": -0.3}, "La 4f": {"electrons_per_atom": 0.2, "centre_eV": -1.93, "lower_mark_eV": -4.9, "upper_mark_eV": -0.2}, "Ir 5d": {"electrons_per_atom": 8.0, "centre_eV": -3.2, "lower_mark_eV": -5.5, "upper_mark_eV": -1.5}, "Pd 4d": {"electrons_per_atom": 9.2, "centre_eV": -3.45, "lower_mark_eV": -4.5, "upper_mark_eV": -2.2}, "Ge 4s": {"electrons_per_atom": 1.3, "centre_eV": -9.05, "lower_mark_eV": -10.3, "upper_mark_eV": -4.1}, "Ge 4p": {"electrons_per_atom": 2.9, "centre_eV": -3.14, "lower_mark_eV": -5.8, "upper_mark_eV": -0.7}}, "states_at_the_fermi_level_per_eV_per_atom": 0.57, "mean_states_per_eV_per_atom_in_ranges_from_the_fermi_level": {"−1.5 to 0 eV": 0.54, "−0.3 to 0 eV": 0.46, "0 to 0.3 eV": 0.57, "0 to 1.5 eV": 0.53}, "shares_at_the_fermi_level_percent": {"La 5d": 42, "Ge 4p": 27, "Ir 5d": 10, "Pd 4d": 7, "La 4f": 4, "Ge 4s": 1, "the rest": 8}, "states_at_the_fermi_level_per_eV_per_atom_of_its_element": {"La 5d": 0.87, "La 4f": 0.092, "Ir 5d": 0.31, "Pd 4d": 0.21, "Ge 4s": 0.017, "Ge 4p": 0.43}}, "structure": {"cell": {"a": 4.172, "b": 4.32, "c": 25.471}, "sites": [["La", "2a", 0, 0, 0], ["La", "4j", 0.5, 0, 0.3521], ["Ir", "4i", 0, 0, 0.25], ["Pd", "4j", 0.5, 0, 0.0995], ["Ge", "4i", 0, 0, 0.4507], ["Ge", "4j", 0.5, 0, 0.1982]], "relaxed_in": "r²SCAN", "starting_structure": "a calculated one from the Open Quantum Materials Database"}, "ground_state": {"method": "r²SCAN", "program": "our DFT code", "energy_above_hull_meV_per_atom": 0, "magnetic_order": "none"}, "notes_on_the_results": {"notes": ["Within 1.5 eV of the Fermi level the density of states, per eV and atom and averaged over about 0.1 eV, is highest (0.89) at +0.95 eV. It stays above half of that from +0.73 to +1.13 eV. Within 1.5 eV of the Fermi level it is lowest (0.35) at +0.65 eV."]}, "run_times": {"this_property": ["Our DFT code, r²SCAN single point with density of states (11 atoms, 9×9×9 k-mesh, 16×16×16 k-mesh for the density of states): 75 s on 16 vCPUs (AMD EPYC)."]}}